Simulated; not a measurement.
{"property": "adsorption energy", "adsorbate": "BCl3", "adsorbate_name": "boron trichloride", "adsorbate_formula": "BCl3", "surface": "bare α-Al₂O₃(0001)", "series": ["Adsorption of chlorinating gases on bare α-Al₂O₃(0001), changing the gas", "Adsorption of compounds of B on bare α-Al₂O₃(0001), changing the ligands", "Adsorption of the compounds MCl3 on bare α-Al₂O₃(0001), changing the central atom M", "Adsorption of BCl3 on bare oxides, changing the oxide", "Adsorption of BCl3 on bare Al₂O₃, changing its form and face", "Adsorption of BCl3 on α-Al₂O₃(0001), changing how the surface is ended"], "definition": "The energy of the slab with one adsorbate, less those of the relaxed clean slab and the free adsorbate, so that a negative one means binding. It has no zero-point, thermal or spin–orbit term.", "method": "Plane-wave PAW DFT, with a dipole correction and Gaussian smearing of 0.01 eV, extrapolated to none. r²SCAN+rVV10 relaxed the slabs at a cutoff of 570 eV with the Γ point. rev-vdW-DF2, RPBE-D3, HSE06-D3 and ωB97M-V are self-consistent single points on those structures, at 510 eV (570 for ωB97M-V). D3 is the dftd3 library's, with zero damping for RPBE and Becke–Johnson damping for HSE06. The free adsorbate is in a box, at Γ. The DFT code's cutoffs are the middle of a smooth edge, and its single points have its search for lower electronic states. The slab's runs have no spin, and that with the adsorbate was tested for a magnetic state.", "slab": "The slab was cut from the bulk crystal, with 4 Al–O₃–Al layers, of which the lowest is held. Its back is bare and relaxed. Its cell has 56 Al and 84 O, and one adsorbate on one side, which is 0.73 per nm².", "search": "The learned potential PET-MAD with D3 and another learned potential proposed poses from 208 starts and 48 further moves. DFT took a few steps in 10 trials, and went on to relax 4. The search was for the whole molecule, and didn't look for its reactions, whose products may lie much lower. Starts were put in contact, so a barrier may lie between the gas and a structure here.", "known_errors": "Against 25 measured energies of small molecules on bare MgO, TiO₂ and ZnO, r²SCAN+rVV10 passed our check. It missed them by 0.12 eV on average (20% of their mean), always binding too strongly, and changes between like cases by 0.08 eV (23%). The other methods' errors in the energies were 9% in rev-vdW-DF2, 17% in RPBE-D3, 24% in HSE06-D3 and 19% in ωB97M-V. None of those adsorbates had B or Cl, so this case counts as unchecked. In 76 adsorptions of molecules on silicon and, less often, its oxide and nitride, mostly weak ones, the mean differences from our values corrected to CCSD(T) were 8% (0.05 eV) for r²SCAN+rVV10, 10% for rev-vdW-DF2, 12% for ωB97M-V, 15% for RPBE-D3 and 17% for HSE06-D3. In 70 random cases, two searches that were at least as thorough as this one differed by over 0.05 eV in five (by up to 1.2 eV, or about 50%), and in a sixth only one of them found a minimum with the molecule whole. So a lower structure is missed in a few per cent or more. In 25 cases, 1.3 to 2 times the area moved the energy by 0.02 eV on average (1%), and 0.19 at most. In 27 cases on nine crystalline faces, a slab half as thick again moved it by 0.01 eV on average (1%) and 0.08 at most, but on rutile TiO₂(110) the thickness moved it by up to 0.3 eV (12%).", "adsorption_energy_eV": {"r²SCAN+rVV10": -2.08, "rev-vdW-DF2": -1.94, "RPBE-D3": -1.8, "HSE06-D3": -2.13, "ωB97M-V": -2.09}, "agreement": "The 5 functionals agree on the sign. They span 0.33 eV, or 16% of r²SCAN+rVV10's value.", "lower_product_from_another_start": {"about": "So in r²SCAN+rVV10 the whole adsorbate is at best metastable. The barrier to this wasn't calculated and may be high, and other products may lie lower.", "binding": "It is split into BCl2 (bonded to the surface's Al and O) and Cl (bonded to the surface's Al). Within the adsorbate 1 B–Cl bond opened. Within the slab 2 Al–O bonds opened.", "energy_from_the_same_zero_eV": {"r²SCAN+rVV10": -2.92, "rev-vdW-DF2": -2.77, "RPBE-D3": -2.74, "HSE06-D3": -2.97, "ωB97M-V": -2.93}}, "in_r²SCAN+rVV10": {"geometry": {"about": "A bond here is a distance within 0.4 Å of the sum of two covalent radii, or 0.3 Å with H.", "binding": "Its B is bonded to 1 O of the surface; 2 of its Cl are each bonded to 1 Al of the surface. Within the slab 1 Al–O bond opened.", "bonds_to_the_surface": {"adsorbate B (which had bonds to 3 Cl) to surface O (which had bonds to 3 Al)": {"ang": [1.39], "bond_index_ICOBI": [1.02]}, "adsorbate Cl (which had bonds to 1 B) to surface Al (which had bonds to 3 O)": {"ang": [2.32, 2.42], "bond_index_ICOBI": [0.5, 0.42]}}, "height_of_its_lowest_B_over_the_outermost_Al_and_O_ang": 1.79, "its_most_changed_bonds_free_and_adsorbed_ang": {"B–Cl": [[1.739, 2.0], [1.739, 1.92], [1.739, 1.916]]}, "angles_free_and_adsorbed_deg": {"at its bonded B": [[120.0, 120.0, 120.0], [102.7, 103.6, 108.8]]}, "largest_move_in_the_slab_but_for_H_ang": {"O": 0.69}, "shortest_distance_to_its_periodic_images_ang": 9.71}, "parts_of_the_energy_eV": {"straining_the_slab": 2.54, "straining_the_adsorbate": 2.83, "joining_the_two_in_those_shapes": -7.45}, "rVV10's_term_within_the_whole_eV": -0.37, "bader_charges_e": {"net_on_the_adsorbate's_atoms": -0.05, "at_its_closest_bonds_before_and_after": {"adsorbate B (which had bonds to 3 Cl)": [2.12, 2.13], "surface O (which had bonds to 3 Al)": [-1.71, -1.7], "adsorbate Cl (which had bonds to 1 B)": [-0.71, -0.72], "surface Al (which had bonds to 3 O)": [2.55, 2.56]}}, "dipole_of_the_free_adsorbate_debye": 0.0, "shift_of_the_vacuum_level_on_adsorption_eV": 0.08, "vibrations": {"about": "Harmonic and unscaled. The slab is fixed but for atoms bonded to the adsorbate (unless 6.5 or more times as heavy as their partner), so some modes are partly the slab's. The zero-point change is with all of it fixed. The adsorbed list has only modes with over 12% of their kinetic energy on the adsorbate, so it may lack the Al–Cl stretching against the surface, in which mostly the slab's lighter atom moves. Modes against the surface are rough, and those under 100 cm⁻¹ aren't listed.", "free_per_cm": [956, 953, 471, 455, 254, 254], "adsorbed_per_cm": [1090, 717, 653, 626, 600, 588, 500, 416, 400, 319, 295, 225, 218, 205, 196, 162, 101], "change_of_zero_point_energy_on_adsorption_eV": 0.03}, "other_relaxed_structures": [{"binding": "Its B is bonded to 1 O of the surface; 3 of its Cl are each bonded to 1 Al of the surface. Within the slab 1 Al–O bond opened.", "closest_bonds": ["adsorbate B (which had bonds to 3 Cl) to surface O (which had bonds to 3 Al), 1.40 Å", "adsorbate Cl (which had bonds to 1 B) to surface Al (which had bonds to 3 O), 2.30 Å"], "energy_from_the_same_zero_eV": -1.92}], "structure": {"about": "In Å, from the slab's nearest atom, with z along the outward normal.", "cell_ang": [[12.576, 0.0, 0.0], [-6.288, 10.891, 0.0], [0.0, 0.0, 28.0]], "adsorbate": ["B 0.45 0.20 1.30", "Cl 1.21 1.84 1.95", "Cl -1.28 0.06 2.30", "Cl 1.66 -1.12 1.98"], "nearest_atoms_of_the_slab": ["O 0.00 0.00 0.00", "Al -1.80 0.31 0.05", "Al 2.75 -1.32 -0.17", "Al 1.89 3.31 -0.16", "O 0.63 2.35 -0.73", "O 2.51 0.32 -0.62", "Al 1.04 0.80 -1.50", "O 1.48 -2.34 -0.71", "O -2.93 -0.80 -0.56", "O -1.97 1.88 -0.56", "O 3.45 2.75 -0.56", "O 4.32 -1.90 -0.54", "O -1.01 -2.71 -0.60", "Al 0.14 -1.97 -1.92"]}}, "orbital_levels_from_the_vacuum_eV": {"about": "A thin slab's edges differ from a thick crystal's, and may be those of either face. An empty level within 1.2 eV of the vacuum is left out.", "r²SCAN+rVV10": {"clean_slab_over_the_whole_zone": {"highest_filled": -6.63, "lowest_empty": -1.29}, "free_adsorbate": {"highest_filled": -8.0, "lowest_empty": -2.4}, "with_the_adsorbate_on_the_mesh": {"highest_filled": -6.59, "lowest_empty": -1.55, "shares_of_those_on_the_adsorbate": [0.06, 0.44]}}, "HSE06": {"clean_slab_over_the_whole_zone": {"highest_filled": -7.37}, "free_adsorbate": {"highest_filled": -8.71, "lowest_empty": -2.19}, "with_the_adsorbate_on_the_mesh": {"highest_filled": -7.38, "lowest_empty": -1.39, "shares_of_those_on_the_adsorbate": [0.08, 0.33]}}}, "runs_below": "They are those on the slab with its adsorbate, and any that ran out of memory. The references' had like inputs, and are left out with their warnings. The first steps were stopped after six on purpose, which the DFT code can call a failure.", "run_times": ["relaxations with a learned potential, and not DFT (144 atoms): 16 s on one shared H100.", "search for poses with the learned potential PET-MAD-S 1.6.0 and D3 (144 atoms): 1,495 s on 16 vCPUs (AMD EPYC).", "r²SCAN+rVV10 first steps from several poses in the DFT code, 4 runs (144 atoms): 73 to 297 s each on 8 vCPUs (AMD EPYC).", "r²SCAN+rVV10 relaxation, 4 runs (144 atoms): 67 to 193 s each on 8 vCPUs (AMD EPYC).", "r²SCAN+rVV10 forces at displaced structures, for vibrations, in the DFT code (144 atoms): 1,334 s on 8 vCPUs (AMD EPYC).", "r²SCAN+rVV10 single point, 3 runs (144 atoms): 132 to 254 s each on 8 vCPUs (AMD EPYC).", "rev-vdW-DF2 and RPBE single points, 2 runs (144 atoms): 46 to 57 s each on 8 vCPUs (AMD EPYC).", "HSE06 single point, 2 runs (144 atoms): 15 to 18 s each on one H200.", "ωB97M-V single point, 2 runs (144 atoms): 17 to 18 s each on one H200."]}